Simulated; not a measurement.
{"film": "amorphous InGaZnO₄", "defect": "one added H", "method": "Plane-wave PAW DFT in VASP 6.6.1, with the potentials In_d, Ga_d_GW, Zn, O and H, at 450 eV, in a periodic amorphous cell of about 72 metal atoms, made self-consistent at the one k-point (¼, ¼, ¼). Each run begins with a rough one in PBEsol, which in a charged cell gives a BRMIX warning, as it starts from neutral atoms. Every run is a single point at a structure that r²SCAN relaxed in our DFT code, in a cell that a learned potential had quenched. A defect's structure is a minimum from a search about one site. It needn't be the lowest there, nor its charge the stable one. The cell has one defect for about 100 O, and a uniform background cancels any charge. Its O are matched to the perfect film's by the least movement, which also names any vacant site, and a distance from the defect is from the nearest of that site and its H. r²SCAN and LAK are meta-GGAs, and HSE06 is a screened hybrid. A quadrupole coupling, as NMR sees it, is C_Q = eQV_zz/h, where V_zz is the largest principal value in size of the electric field gradient at the nucleus, with the atoms at rest and no spin. η is that tensor's asymmetry, from 0 to 1, and near 1 the sign of C_Q means little. Q is 2.85783 for ²H, −25.58 for ¹⁷O, 772 for ¹¹⁵In, 107 for ⁷¹Ga and 122 for ⁶⁷Zn, in mb (Pyykkö, Mol. Phys. 116, 1328, 2018), the last good to 8%. The cores are frozen, so their polarisation is left out. The atoms described are any H, any hydroxyl's O, the nearest metal to any H on metal and, where electrons are trapped, the nearby metal or pair of metals whose spheres gain most s electrons in r²SCAN. Beside an H, those must also match the metals that hold the electrons in our DFT code. If that leaves no O or no metal, the most changed one is added, which is that within 4 Å whose 1s level the defect moves most, up or down. In, Ga and Zn count as bonded to O within 2.65, 2.35 and 2.5 Å, and to H within 2.45, 2.2 and 2.25, and H to O within 1.3.", "film's_making": "The film is modelled by 8 cubic, periodic and stoichiometric cells of 168 atoms, with no surface and no hydrogen of their own. A learned potential cooled each from a melt, at 10 K/ps from 1,900 to 700 K, at no pressure. r²SCAN relaxed the cells to zero pressure, though a cube keeps a shear stress of about 1 GPa, and aged them: it put a vacancy (neutral, and +2) or a proton at each O, or a hydride beside each metal atom, relaxed, undid that and relaxed again, and kept any form that was over 0.04 eV lower with no O–O or metal–metal bond. A wider search can still find lower ones. A sputtered or ALD film isn't made so, and its structure may differ.", "known_errors": "Against PySCF's r²SCAN with all electrons in 11 small molecules, the gradients at In, Ga and Zn were on average 10 to 12% too small with the usual potentials, and 2 to 4% with semicore ones, which free the next s and p shells. With either they were about 4% too small at O, and 3% too large at H. In four cells of amorphous InGaZnO₄, semicore potentials raised In's by 10%, Ga's by 9% and Zn's by 4%. No value here is corrected for that. In five defects' cells with the usual potentials, a cutoff of 600 eV or four k-points moved an element's in r²SCAN by under 1% on average. No larger cell was tried, and no second code has repeated a film.", "lab_check": "Against seven measured couplings of Zn, Ga and O in crystalline oxides and hydroxides, r²SCAN's median miss was 20%, which misses our bar of 15%, LAK's 20% and HSE06's 18%. r²SCAN's were 20 to 26% too small at three Ga, 43% at the one Zn, and up to 17% too large at three O. With semicore potentials, which we tried afterwards, its median miss was 18%. We found none at In or H, or in a film.", "series": "Quadrupole couplings: added H atoms in amorphous InGaZnO₄", "cell": {"name": "cell 3, site 119", "atoms_with_no_defect": "In24 Ga24 Zn24 O96", "side_Å": 12.92, "film's_density_g/cm³": 5.84}, "charge": "−1", "hydrogen_is": "H on metal", "atoms_within_4_Å_of_the_defect_or_described_below,_by_their_numbers_in_this_cell,_xyz_in_Å": "H 168: 0.00 0.00 0.00; Zn 49: -0.44 1.29 0.88; Zn 71: 1.54 -0.84 0.03; O 119: 0.50 -1.56 -1.67; Ga 26: -1.28 -1.87 -1.20; O 150: -0.15 0.25 2.58; O 123: -2.36 -0.37 -1.09; Zn 56: -1.03 -1.39 2.10; O 149: 0.77 2.68 0.22; O 156: 1.04 -2.19 1.39; O 98: 2.64 0.37 -1.25; O 143: -0.29 1.51 -2.57; O 115: 2.61 0.53 1.49; O 162: -1.53 -2.63 0.52; O 116: -2.22 2.05 1.04; In 18: 1.39 0.04 -2.93; Ga 41: -1.95 0.59 -2.66; Ga 28: 1.58 0.44 3.09; In 19: 2.80 2.10 0.07; O 136: -2.97 -0.75 2.29; In 6: 0.15 3.60 -1.53", "about_this_form": ["This form came from a search for H on metal, which usually isn't the lowest at this charge: in r²SCAN a hydroxyl beside a metal–metal bond is often lower."], "nuclei": [{"nucleus": "²H of atom 168", "is": "an H on metal", "neighbours_(and_how_many_O_each_metal_has)": "Zn at 1.62 Å (3 O), Zn at 1.75 Å (4 O); nearest O at 2.34 and 2.60 Å", "C_Q_MHz": {"r²SCAN": 0.065, "LAK": 0.066, "HSE06": 0.067}, "η": {"r²SCAN": 0.36, "LAK": 0.36, "HSE06": 0.36}}, {"nucleus": "¹⁷O of atom 150", "is": "the most changed O within 4 Å", "neighbours_(and_how_many_O_each_metal_has)": "Ga at 1.81 Å (4 O), Zn at 1.93 Å (5 O), Zn at 2.01 Å (3 O)", "from_the_defect_Å": 2.6, "in_the_perfect_film": "Ga at 1.83 Å (4 O), Zn at 1.89 Å (3 O), Zn at 1.92 Å (5 O)", "moved_from_there_Å": 0.35, "in_the_perfect_film_in_r²SCAN": {"C_Q_MHz": 5.83, "η": 0.36}, "C_Q_MHz": {"r²SCAN": 4.73, "LAK": 4.5, "HSE06": 4.79}, "η": {"r²SCAN": 0.74, "LAK": 0.74, "HSE06": 0.78}}, {"nucleus": "⁶⁷Zn of atom 49", "is": "the nearest metal to an H on metal", "neighbours": "O at 1.94, 1.96 and 2.01 Å; H at 1.62 Å; nearest metal Zn at 2.99 Å", "from_the_defect_Å": 1.62, "in_the_perfect_film": "O at 1.88, 1.89 and 1.89 Å; nearest metal Ga at 3.07 Å", "moved_from_there_Å": 0.45, "in_the_perfect_film_in_r²SCAN": {"C_Q_MHz": 51.9, "η": 0.04}, "C_Q_MHz": {"r²SCAN": 19.4, "LAK": 19.8, "HSE06": 19.8}, "η": {"r²SCAN": 0.51, "LAK": 0.52, "HSE06": 0.54}}], "other_atoms_within_4_Å": {"columns": "the atom (and its neighbours), its distance from the defect in Å, C_Q in MHz in the perfect film in r²SCAN, the same here in r²SCAN, LAK and HSE06, and η here in r²SCAN", "rows": ["Zn 71 (4 O and 1 H, was 5 O) 1.75 26.1 -15.0 -15.3 -15.1 0.74", "O 119 (InGaZn2) 2.34 -2.71 -3.00 -2.90 -3.13 0.37", "Ga 26 (4 O) 2.56 -14.1 12.2 12.3 12.8 0.89", "O 123 (InGa2) 2.63 5.50 6.37 6.01 6.59 0.47", "Zn 56 (5 O) 2.72 -14.0 18.3 18.7 18.4 0.93", "O 149 (In2Zn) 2.80 5.02 4.01 3.77 4.21 0.40", "O 156 (In2Zn2) 2.80 3.88 3.51 3.29 3.67 0.19", "O 98 (In2GaZn) 2.95 -1.43 1.94 1.74 2.10 0.85", "O 143 (In3Ga) 2.99 2.66 -2.67 -2.58 -2.71 0.82", "O 115 (InGaZn2) 3.05 3.03 2.82 2.55 3.01 0.49", "O 162 (InGaZn2) 3.09 1.94 -1.90 -1.88 -1.91 0.98", "O 116 (InGaZn) 3.19 4.54 5.09 4.73 5.32 0.70", "In 18 (6 O) 3.25 -208 -198 -196 -208 0.18", "Ga 41 (4 O) 3.35 6.3 -6.5 -6.4 -6.7 0.67", "Ga 28 (4 O) 3.50 16.4 -17.2 -17.2 -18.0 0.93", "In 19 (6 O) 3.50 -109 -118 -117 -126 0.57", "O 136 (In3Zn) 3.82 2.27 2.22 2.11 2.35 0.90", "In 6 (5 O) 3.92 156 154 154 165 0.94"]}, "run_times": ["r²SCAN ground state, with core levels and field gradients, in VASP, 2 runs (168 to 169 atoms): 440 to 493 s each on 16 vCPUs (AMD EPYC, Intel Xeon).", "LAK ground state, with core levels and field gradients, in VASP (169 atoms): 775 s on 16 vCPUs (AMD EPYC).", "HSE06 ground state, with core levels and field gradients, in VASP (169 atoms): 4,058 s on 16 vCPUs (AMD EPYC)."]}